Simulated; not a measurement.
{"formula": "Si2Se3S", "space_group": "Cm", "property": "point defect", "of": {"defect": "Se on Si's site"}, "method": {"name": "r²SCAN+rVV10 supercell at one k-point, searched from several starting structures in PBEsol, corrected for its size, and set against HSE06's band edges", "program": "VASP 6.6.1, with our DFT code for the band edges and the permittivity, and pydefect 0.10.1 for the correction", "known_error": "This sort of defect wasn't checked systematically, but donors' levels deeper than 0.1 eV were 0.4 eV from measured ones on average, and anion vacancies' 0.6 eV; formation energies were 0.5 eV off for Schottky and Frenkel pairs, nearly all in halides, and a like calculation of neutral oxygen vacancies was 0.8 eV off."}, "notes": ["Charges from +2 to −2 were calculated, in a supercell of 48 atoms whose images lie 11.5 Å apart. There, at one mean-value k-point, away from Γ, VASP relaxed 19 defect structures with PBEsol, and then, with r²SCAN+rVV10, the best at each charge that the defect held. A relaxation stops, often at its first step in the second functional, once it is predicted to gain under 4 meV more in the first or 8 meV in the second, and that gain is counted. One that runs out of steps may have up to 50 meV left. The size correction (after Kumagai and Oba) uses a static permittivity of 4.0 to 8.8 by axis.", "Only the nearest neighbours are listed, so longer bonds may be left out.", "The remaining notes are on the crystal's structure and ground state.", "The gap in r²SCAN+rVV10 is typically 20 to 30% too narrow, by our tests."], "caution": "Some of these results are doubtful; see the notes after them.", "structure": {"cell": {"a": 11.293, "b": 5.759, "c": 5.856, "beta": 121.02}, "sites": [["Si", "4b", 0, 0.2467, 0], ["Se", "2a", 0.1249, 0, 0.3472], ["Se", "2a", 0.3727, 0, 0.0863], ["Se", "2a", 0.6225, 0, 0.9012], ["S", "2a", 0.8865, 0, 0.6876]], "relaxed_in": "r²SCAN+rVV10", "starting_structure": "a calculated one from the Open Quantum Materials Database"}, "values": {"stable_charges": null, "transition_levels": null, "formation_energy_with_fermi_level_at_valence_band_top_eV": null, "formation_energy_with_fermi_level_in_mid_gap_eV": null}, "ground_state": {"method": "r²SCAN+rVV10", "program": "our DFT code", "energy_above_hull_meV_per_atom": 17, "magnetic_order": "none"}, "notes_on_the_results": {"notes": ["The band edges are HSE06's, by our DFT code, 2.9 eV apart. Aligned by the mean electrostatic potential, HSE06's valence-band top lies 0.36 eV below r²SCAN+rVV10's, and its conduction-band bottom 0.28 eV above r²SCAN+rVV10's, whose gap is 2.25 eV with the supercell's settings. Unless it is said below, a deep level stays put while those edges move, so its depth changes by that edge's shift.", "The defect's levels aren't settled, since at a charge of +2 and −2 the whole cell rearranged. Started from the same rearrangement, the perfect supercell gains nothing that matters in PBEsol, so the rearrangement is the defect's own, and reaches too far for this cell.", "The study goes on without counting those runs of the defect, so none of the numbers below is settled. As the Fermi level rises through the gap, the defect's charge goes from 0 to −1, then −2. (0/−1) lies 1.80 eV above the valence-band top and 1.09 eV below the conduction-band bottom. (−1/−2) lies 2.64 eV above the valence-band top and 0.25 eV below the conduction-band bottom.", "At a charge of 0, it has 3 Se at 2.39 to 2.52 Å and 1 S at 2.50 Å, where Si had 1 S at 2.14 Å and 3 Se at 2.28 Å, and lies 0.4 Å off the site. At a charge of −1, with one unpaired electron and 82% of the atoms' spin on two Se, it has 2 Se at 2.37 to 2.42 Å and 1 S at 2.73 Å, where Si had 1 S at 2.14 Å and 3 Se at 2.28 Å (of which 1 Se is now 3.01 Å away), and lies 1.0 Å off the site, and one S atom has moved 0.8 Å away from the defect's site. At a charge of −2, it has 3 Se at 2.35 to 2.70 Å, where Si had 1 S at 2.14 Å and 3 Se at 2.28 Å (of which 1 S is now 3.52 Å away), and lies 1.1 Å off the site.", "Formation energy, not settled: 1.78 eV with the Fermi level in mid-gap (1.78 eV at the valence-band top and 0.43 eV at the conduction-band bottom), under the conditions of growth that favour the defect most, with chemical potentials, counted from the elements at 0 K, of 0.00 eV for Se and −1.51 eV for Si, in equilibrium with elemental Se and solid SiSe₂ (structure by analogy). Under the conditions that favour it least, it costs 2.27 eV more. These energies put the crystal 17 meV per atom above its competing phases of other formulas, which is within the functional's error, so it is taken as level with them, which narrows the chemical potentials' range or fixes them.", "At a charge of −1 the defect can capture a hole from the valence-band top, which frees 1.80 eV. Its luminescence isn't settled, since its levels aren't, so these numbers are only for information. The atoms then move, by 11.9 amu^½ Å in mass-weighted distance, and give 0.77 eV to phonons, so the emission peaks at 1.03 eV. Of that relaxation, 0.07 eV is the correction for the cell's size, mostly for the ions' polarisation beyond it. The motion and its forces are only those within the cell. By the forces that set off that motion, the phonons' mean energy is 17 meV, and so the Huang–Rhys factor is 46. That makes the band 0.27 eV wide at half its height in the cold, and 0.48 eV at 300 K. The two states' parabolas cross 0.35 eV up, which is the classical barrier to capture without light. Any error in HSE06's gap passes into these energies.", "At a charge of +2 and −2 at least one starting structure didn't settle, or rearranged the whole cell, and is left out. At a charge of +1 the defect misses being stable only because an empty level with a wide orbital is taken to move with the valence-band top. If that level is really the defect's own, the defect may turn positive in the gap after all. That near the conduction-band bottom, and at so high a charge, (−1/−2) may not lie in the gap at all, given the error of the correction for the cell's size.", "These further numbers aren't settled. States at a charge of +2 and −2 aren't counted, since the whole cell rearranged. If they are counted, then by r²SCAN+rVV10's own states, at +2, +1, 0, −1 and −2, (−1/−2) lies 0.81 eV below the conduction-band bottom, and the uncounted state at a charge of +2 misses being stable by 0.21 eV."]}, "run_times": {"this_property": ["Our DFT code, r²SCAN single point, 2 runs (6 atoms): 9 s (60 k-points) and 13 s (245 k-points) on 4 vCPUs (AMD EPYC).", "Our DFT code, r²SCAN single point with band energies, 3 runs (6 atoms): from 8 s (60 k-points, bands at 15 k-points) to 16 s (60 k-points, bands at 118 k-points) on 4 vCPUs (AMD EPYC), summing to 36 s.", "Our DFT code, HSE06 single point with band energies (6 atoms, 60 k-points, bands at 3 k-points): 42 s on 16 vCPUs (AMD EPYC).", "Our DFT code, r²SCAN DFPT Γ-point phonons, permittivity and Born charges with their ground state (6 atoms, 120 k-points, further k-points of its own for the field's response): 22 s on 16 vCPUs (AMD EPYC).", "pydefect, finite-size charge corrections, 21 runs: 2 to 3 s each on 4 vCPUs, summing to 47 s.", "Its runs, timed or not, include those on the perfect crystal, and any on an element, but not those behind its hull of competing phases."]}}